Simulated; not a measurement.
{"material": "amorphous Ta₈₈Ba₁₂ oxide", "family": "optical oxide films and glasses", "design": {"base": "Ta", "second": "Ba", "second_percent": 12, "third": null, "third_percent": 0, "fourth": null, "fourth_percent": 0}, "nominal_atomic_percent": {"Ba": 3.61, "O": 69.88, "Ta": 26.51}, "method": "The learned potential PET-MAD-S 1.6 cooled 6 melts of about 98 atoms (starting temperature 4400 to 4500 K) at 96 to 99 K/ps, with its pressure corrected to DFT's, to 45% of their starting temperature, and then to 300 K in a few ps. r²SCAN+rVV10 then relaxed each glass's atoms and volume at 0 K. Springs kept the hot anions from pairing. So fast a quench leaves more disorder than a real glass has, and the composition may really crystallise or unmix. VASP then calculated the cells in r²SCAN+rVV10 at one k-point, without spin. A cell counts as relaxed if no force is over 0.15 eV/Å. A learned potential proposes how the ions follow a strain or a field, and directions in which it slides are pinned. That can leave one cell's modulus a fifth too high. The moduli are Voigt's averages, an upper bound. Neighbours are counted within 1.32 times the cation's usual distance to its three nearest anions, and their means are over the cations. The mean bond length averages each kind of bond's median. The formation energy is from the elements' crystals and molecules, whose runs had their own cutoff and k-meshes, with no correction. The electrons' responses are plain r²SCAN's. The spectrum is of independent electrons on a finer mesh, with the empty bands raised by HSE06's shift. Tauc's line is fitted where α is 30,000 to 200,000 per cm, and no gap is given where it ends well below the cells' lowest transitions. The index is at 633 nm, from ε∞ in a finite field, with that spectrum's dispersion.", "check_against_measurements": {"summary": "Against measurements on dense films and bulk glasses of oxides and oxynitrides, this method's mean error, and its root-mean-square error in a change, were: density 1% low and 5% (45 cases); Young's modulus 18% low and 21% (29 cases); index 1% high and 3% (34 cases); dielectric constant κ 3% low and 37% (76 cases); Tauc gap 13% low and 23% (31 cases, and 1 with no value). Over amorphous materials of all sorts, they were 1% high and 2% for 50 bond lengths, and 1% high and 13% for 53 coordination numbers. No formation energy or thermal conductivity was compared.", "properties": {"density": {"bar": "met", "least_change_taken_as_resolved": "12%"}, "Young's modulus": {"bar": "missed, with an error in a change of 21% (23% among films), against a bar of 11% and 64% for predicting no change", "least_change_taken_as_resolved": "26%"}, "refractive index": {"bar": "missed, with an error in a change of 4.1% among films, against a bar of 3.5% and 19% for predicting no change", "least_change_taken_as_resolved": "7%"}, "dielectric constant κ": {"bar": "missed, with an error in a change of 37% (45% among films), against a bar of 15% and 90% for predicting no change", "least_change_taken_as_resolved": "57%"}, "Tauc gap": {"bar": "missed, with an error in a change of 23%, against a bar of 9% and 39% for predicting no change", "least_change_taken_as_resolved": "26%"}, "mean bond length": {"bar": "missed, with an error in a change of 2.7% among films, against a bar of 2% and 22% for predicting no change", "least_change_taken_as_resolved": "4%"}, "mean coordination number": {"bar": "missed, with an error in a change of 13% (15% among films), against a bar of 10% and 69% for predicting no change", "least_change_taken_as_resolved": "17%"}}}, "density_g_per_cm3": {"mean": 7.391, "standard_error": 0.101, "cells": 6}, "youngs_modulus_gpa": {"mean": 80.712, "standard_error": 2.726, "cells": 6}, "refractive_index": {"mean": 2.059, "standard_error": 0.022, "cells": 4}, "static_dielectric_constant": {"mean": 17.236, "standard_error": 1.272, "cells": 4}, "tauc_gap_ev": {"mean": 4.629, "standard_error": 0.082, "cells": 4}, "mean_coordination": {"mean": 5.972, "standard_error": 0.092, "cells": 6}, "mean_bond_length_angstrom": {"mean": 2.102, "standard_error": 0.01, "cells": 6}, "formation_energy_ev_per_atom": {"mean": -3.072, "standard_error": 0.004, "cells": 6}, "reuss_lower_bound_on_youngs_modulus_gpa": 72.501, "neighbours": {"Ba": {"O": {"number": 7.952, "median_distance_angstrom": 2.818}}, "O": {"Ba": {"number": 0.406, "median_distance_angstrom": 2.818}, "Ta": {"number": 2.165, "median_distance_angstrom": 1.968}}, "Ta": {"O": {"number": 5.705, "median_distance_angstrom": 1.968}}}, "spectrum": {"note": "Near and below the gap it includes the defect states that so fast a quench leaves.", "photon_energy_ev": [3.6, 4.1, 4.6, 5.1, 5.6, 6.1, 6.6, 7.1, 7.6], "epsilon_2": [0.0, 0.0, 0.03, 0.484, 1.85, 3.667, 4.962, 5.227, 5.073]}, "notes_on_the_results": {"remarks": ["HSE06's highest filled and lowest empty levels at Γ, which may be a defect's, lie 4.68, 4.46, 4.59, 4.71 eV apart in the cells. It puts the six levels on each side of the gap 1.06 eV further apart, on average, than r²SCAN does.", "Tauc's line is fitted to the cells' mean r²SCAN spectrum of independent electrons, raised by that much, where α is 30,000 to 200,000 cm⁻¹. α first reaches 10,000 cm⁻¹ at 4.80 eV and 100,000 cm⁻¹ at 5.35 eV.", "The cells' own indices are 2.074, 2.020, 2.112, 2.029, and those cells' mean density is 7.457 g/cm³."]}, "run_times": ["melt and quench on the learned potential PET-MAD-S 1.6 (with VASP's single points, to correct its pressure), 6 runs (97 to 99 atoms): 5,496 to 9,521 s each on 4 vCPUs (AMD EPYC, Intel Xeon).", "r²SCAN+rVV10 relaxation in VASP, 6 runs (97 to 99 atoms): 676 to 3,163 s each on 16 vCPUs (AMD EPYC, Intel Xeon).", "r²SCAN response to a field in VASP, 4 runs (97 to 99 atoms): 1,337 to 3,499 s each on 16 vCPUs (AMD EPYC, Intel Xeon).", "r²SCAN+rVV10 force constants in VASP, 4 runs (97 to 99 atoms): 675 to 1,229 s each on 16 vCPUs (AMD EPYC, Intel Xeon).", "r²SCAN+rVV10 elastic constants in VASP, 6 runs (97 to 99 atoms): 897 to 1,403 s each on 16 vCPUs (AMD EPYC, Intel Xeon).", "HSE06 levels in VASP, 4 runs (97 to 99 atoms): 279 to 482 s each on 16 vCPUs (AMD EPYC, Intel Xeon).", "r²SCAN optical spectrum in VASP, 4 runs (97 to 99 atoms): 706 to 987 s each on 16 vCPUs (AMD EPYC)."]}